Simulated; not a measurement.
{"formula": "SrGeO3", "space_group": "Pm-3m", "property": "point defect", "of": {"defect": "Ge vacancy"}, "method": {"name": "r²SCAN supercell at one k-point, searched from several starting structures in PBEsol, corrected for its size, and set against HSE06's band edges", "program": "VASP 6.6.1, with our DFT code for the band edges and the permittivity, and pydefect 0.10.1 for the correction", "known_error": "This sort of defect wasn't checked systematically, but donors' levels deeper than 0.1 eV were 0.4 eV from measured ones on average, and anion vacancies' 0.6 eV; formation energies were 0.5 eV off for Schottky and Frenkel pairs, nearly all in halides, and a like calculation of neutral oxygen vacancies was 0.8 eV off."}, "notes": ["Each charge's spin was chosen at a k-point that splits degenerate levels, and in PBEsol unless another came close there, so a higher one may be the true one. Only the nearest neighbours are listed, so longer bonds may be left out.", "The remaining notes are on the crystal's structure and ground state.", "The measured crystal that matches it was made under high pressure, and may be only metastable at normal pressure.", "A real form can lie above another if it is made at high pressure or temperature. DFT can also misrank two forms, as r²SCAN puts rutile above anatase, and hcp Co above bcc."], "caution": "Some of these results are doubtful; see the notes after them.", "values": {"stable_charges": null, "transition_levels": null, "formation_energy_with_fermi_level_at_valence_band_top_eV": null, "formation_energy_with_fermi_level_in_mid_gap_eV": null}, "structure": {"cell": {"a": 3.803}, "sites": [["Sr", "1a", 0, 0, 0], ["Ge", "1b", 0.5, 0.5, 0.5], ["O", "3c", 0, 0.5, 0.5]], "relaxed_in": "r²SCAN", "starting_structure": "a measured one from the Crystallography Open Database"}, "ground_state": {"method": "r²SCAN", "program": "our DFT code", "energy_above_hull_meV_per_atom": 84, "magnetic_order": "none"}, "notes_on_the_results": {"notes": ["Charges from +4 to −4 were calculated, in a supercell of 80 atoms whose images lie 10.8 Å apart. There, at one mean-value k-point, away from Γ, VASP relaxed 37 defect structures with PBEsol, and then, with r²SCAN, the best at each charge that the defect held. A relaxation stops, often at its first step in the second functional, once it is predicted to gain under 4 meV more in the first or 8 meV in the second, and that gain is counted. One that runs out of steps may have up to 50 meV left. The size correction (after Kumagai and Oba) uses a static permittivity of 20.", "The band edges are HSE06's, by our DFT code, 2.0 eV apart. Aligned by the mean electrostatic potential, HSE06's valence-band top lies 0.85 eV below r²SCAN's, and its conduction-band bottom 0.27 eV above r²SCAN's, whose gap is 0.88 eV with the supercell's settings. Unless it is said below, a deep level stays put while those edges move, so its depth changes by that edge's shift.", "The defect's levels aren't settled, since the perfect crystal itself gains by the distortion that the defect sets off.", "What follows is what came out all the same, and none of it is settled. Started from the distortion around one of the defect's states, the perfect supercell falls by 0.26 eV in PBEsol, and each state's energy may hold a gain of that kind. As the Fermi level rises through the gap, the defect's charge goes from +3 to +2, then 0, then −3, then −4. (+3/+2) lies 0.65 eV above the valence-band top and 1.36 eV below the conduction-band bottom. (+2/0) lies 0.73 eV above the valence-band top and 1.28 eV below the conduction-band bottom. It takes more than one electron at once (negative U), and there the charge +1 lies 0.55 eV higher. (0/−3) lies 1.33 eV above the valence-band top and 0.68 eV below the conduction-band bottom. It takes more than one electron at once (negative U), and there the charge −1 lies 0.17 eV higher and −2 lies 0.82 eV higher. (−3/−4) lies 1.72 eV above the valence-band top and 0.28 eV below the conduction-band bottom.", "At a charge of −4, its 6 nearest O (at first 1.90 Å away) move about 0.15 Å outwards. At a charge of −3, with one unpaired electron and 50% of the atoms' spin on five O, its 6 nearest O (at first 1.90 Å away) move about 0.15 Å outwards. At a charge of 0, with two unpaired electrons and 71% of the atoms' spin on two O, its 6 nearest O (at first 1.90 Å away) move by up to 0.2 Å outwards and 0.6 Å inwards, and two O have formed a bond of 1.26 Å. At a charge of +2, one O atom nearby moves 1.8 Å, into the empty site, and then has 2 O at 1.39 to 1.51 Å, while one other O atom moves 1.4 Å, and 4 atoms have between them formed 3 O–O bonds of 1.39 to 1.51 Å. At a charge of +3, with one unpaired electron and 71% of the atoms' spin on three O, one O atom nearby moves 1.8 Å, into the empty site, and then has 2 O at 1.39 to 1.51 Å, while one other O atom moves 1.4 Å, and 4 atoms have between them formed 3 O–O bonds of 1.39 to 1.51 Å.", "Formation energy, not settled: 6.12 eV with the Fermi level in mid-gap (4.01 eV at the valence-band top and 3.81 eV at the conduction-band bottom), under the conditions of growth that favour the defect most, with a chemical potential, counted from the element at 0 K, of −3.40 eV for Ge, in equilibrium with O₂ gas at 1000 K and 1 bar, solid SrGe₂O₅ (structure by analogy) and solid Sr₂GeO₄ from the Materials Project. Under the conditions that favour it least, it costs 3.40 eV more. These energies put the crystal 44 meV per atom above its competing phases of other formulas, so it is taken as level with them, which narrows the chemical potentials' range or fixes them.", "At a charge of +3 the defect can capture an electron from the conduction-band bottom, which frees 1.36 eV. Its luminescence isn't settled, since its levels aren't, so these numbers are only for information. The atoms then move, by 1.6 amu^½ Å in mass-weighted distance, and give 0.68 eV to phonons, so the emission peaks at 0.67 eV. Of that relaxation, 0.36 eV is the correction for the cell's size, mostly for the ions' polarisation beyond it. The motion and its forces are only those within the cell. By the forces that set off that motion, the phonons' mean energy is 59 meV, and so the Huang–Rhys factor is 12. That makes the band 0.47 eV wide at half its height in the cold, and 0.52 eV at 300 K. The two states' parabolas cross 0.17 eV up, which is the classical barrier to capture without light. Any error in HSE06's gap passes into these energies.", "At a charge of −2 or above, the vacancy's holes can bond the anions around it in many ways. So further starting structures brought those anions together, or moved one towards the empty site. The most promising new structures, if any, were also relaxed in r²SCAN, and count where it finds them clearly lower. A still lower one isn't ruled out. That near the conduction-band bottom, and at so high a charge, (−3/−4) may not lie in the gap at all, given the error of the correction for the cell's size. Not every starting structure settled in the search for a distortion that traps a hole at a charge of −4, so a lower state at a charge of −3 may have been missed.", "These further numbers aren't settled. At a charge of −3 the search for a trapped hole found one that is bound by 1.75 eV, but without the hole that structure relaxes in PBEsol to 0.49 eV below the counted one at −4.", "The remaining notes are on the crystal's structure and ground state.", "The crystal lies 84 meV per atom above another structure of this formula, a measured one (COD 1530475) in space group P-1.", "At its size, the gap in r²SCAN is typically 20 to 40% too narrow, by our tests, and can be under half the real one."]}, "run_times": {"this_property": ["Our DFT code, r²SCAN single point (5 atoms, 256 k-points): 3 s on 4 vCPUs (AMD EPYC 9R45).", "Our DFT code, HSE06 single point (5 atoms, 256 k-points): 8 s on 16 vCPUs (Intel Xeon).", "Our DFT code, r²SCAN single point with band energies (5 atoms, 500 k-points, bands at 4 k-points): 4 s on 4 vCPUs (Intel Xeon 6975P-C).", "Our DFT code, r²SCAN DFPT Γ-point phonons, permittivity and Born charges with their ground state (5 atoms, 256 k-points, further k-points of its own for the field's response): 26 s on 4 vCPUs (Intel Xeon 6975P-C).", "pydefect, finite-size charge corrections, 53 runs: 2 to 5 s each on 4 vCPUs, summing to 2.2 min.", "Its runs, timed or not, include those on the perfect crystal, and any on an element, but not those behind its hull of competing phases."]}}